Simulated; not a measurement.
{"formula": "CuTa2O6", "space_group": "Imm2", "property": "band gap", "method": {"name": "HSE06, without phonons or spin–orbit coupling, but for the values that name the coupling", "program": "dft", "known_error": "In our tests on nine magnetic oxides of copper, HSE06's gap was always wider than the measured one, by 1.4 eV on average."}, "notes": ["Whether the gap is direct is judged in the zone of the magnetic cell, which is 4 times as large as the crystal's primitive cell and folds its bands.", "Excitations within a partly filled d shell can absorb light far below this gap.", "That is with the moments along c, and is only an estimate, since a magnet's band edges may be other states in the two methods.", "The remaining notes are on the crystal's structure and ground state.", "r²SCAN can choose the wrong magnetic order, or give one to a crystal that really has none."], "structure": {"cell": {"a": 5.654, "b": 7.418, "c": 5.178}, "sites": [["Cu", "2a", 0, 0, 0], ["Ta", "4d", 0, 0.2534, 0.4224], ["O", "2a", 0, 0, 0.5693], ["O", "2b", 0, 0.5, 0.3099], ["O", "8e", 0.2247, 0.1853, 0.1301]], "relaxed_in": "r²SCAN", "starting_structure": "a calculated one from the Materials Project"}, "values": {"band_gap_eV": 3.54, "gap_type": "direct", "least_direct_gap_eV": 3.54, "band_gap_with_spin_orbit_eV": 3.52, "sizes_of_the_largest_moments_within_atomic_spheres_μB": {"Cu": 0.75}}, "measured": ["Measured on CuTa2O6 (phase not stated): band gap 2.4 eV (approximate).", "Measured on CuTa2O6 (phase not stated): band gap 2.4 eV."], "ground_state": {"method": "r²SCAN", "program": "dft", "energy_above_hull_meV_per_atom": 69, "band_gap_eV": 1.36, "band_gap_with_spin_orbit_eV": 1.34, "magnetic_order": "antiferromagnetic"}, "notes_on_the_results": {"notes": ["The gap with spin–orbit coupling is HSE06's, less the 0.02 eV that the coupling takes from the gap in r²SCAN on this structure.", "The remaining notes are on the crystal's structure and ground state.", "Another structure of this formula, one from OQMD in space group Pmmm, lies 67 meV per atom below the crystal.", "Another structure of this formula, one from the Materials Project in space group P4_2/mnm, lies 29 meV per atom below the crystal."]}, "run_times": {"this_property": ["HSE06 single point with band energies (36 atoms, 16 k-points, bands at 2 k-points, spin-polarised): 1.7 min on 16 vCPUs (AMD EPYC)."]}}